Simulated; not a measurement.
{"formula": "Zn5Te4S", "space_group": "Imm2", "property": "phonon spectrum", "method": {"name": "harmonic phonons by finite displacements in r²SCAN+rVV10", "program": "The DFT code for the forces and phonopy 4.13 for the dynamical matrices, with our own scripts for the force constants, their interpolation and the sums", "known_error": "In our tests of r²SCAN on insulators without moments, the highest optical frequency at Γ, without any longitudinal shift, was typically 1.3% from the measured one (91 crystals) and the entropy at 298 K 1.2% (62), with nine in ten within about 6 and 4%, but one soft polar mode was 30% too low. Those tests had phonopy's usual interpolation, and not this one, which hasn't been tested against measurement. It's least sure for the softest sound waves, which it can make too stiff or too soft, and so for the displacements, above all in layers, chains or molecules."}, "notes": ["The force constants are from frozen waves at 5 distinct wavevectors, on a superlattice that is at least 8 Å across. One 10.5 Å across wasn't run, since it might have passed our limits on one calculation's memory, time or number of runs.", "The LO–TO splitting is from Born charges and ε∞ found by perturbation theory with r²SCAN.", "The optical frequencies at Γ are without the shift of the longitudinal modes.", "On a superlattice under 10 Å across the displacements may be off by 5% or more, since it has few of the long waves on which they rest.", "The sums over the modes are given whether or not the crystal survives to each temperature, and leave out anharmonicity and thermal expansion.", "An instability between the calculated wavevectors could be missed, as could a weak one to a uniform strain.", "The Debye temperature is that of a Debye spectrum with the same mean frequency, and can lie far from the usual one, which rests on the sound waves.", "Wavevectors q are in the reciprocal axes of the conventional cell. After ≡ comes the shortest equivalent one.", "The values leave out spin–orbit coupling.", "The remaining notes are on the crystal's structure and ground state.", "The gap in r²SCAN+rVV10 is typically 20 to 30% too narrow, by our tests.", "With spin–orbit coupling a gap in r²SCAN+rVV10 is usually too narrow, so it needn't be nearer the real one than the gap without."], "structure": {"cell": {"a": 4.204, "b": 21.059, "c": 5.909}, "sites": [["Zn", "2a", 0, 0, 0], ["Zn", "4d", 0, 0.2007, 0.0522], ["Zn", "4d", 0, 0.4113, 0.0535], ["Te", "4d", 0, 0.0953, 0.2894], ["Te", "4d", 0, 0.3048, 0.2916], ["S", "2b", 0, 0.5, 0.2928]], "relaxed_in": "r²SCAN+rVV10", "starting_structure": "a calculated one, made by putting other elements into a structure from the Materials Project or the Crystallography Open Database and relaxing it with the learned potential PET-OMat"}, "values": {"has_imaginary_modes": false, "highest_frequency_cm-1": 313, "optical_frequencies_at_gamma_cm-1": [44, 48, 55, 65, 68, 68, 76, 84, 106, 118, 147, 162, 169, 176, 176, 180, 181, 182, 183, 187, 187, 195, 197, 197, 230, 279, 301], "highest_longitudinal_frequency_at_gamma_cm-1": 313, "frequencies_at_zone_boundary_cm-1": {"q = (0, 0, 1) ≡ (0, 1, 0)": [25, 28, 37, 40, 53, 55, 58, 61, 68, 68, 83, 89, 136, 145, 162, 167, 175, 178, 181, 182, 185, 187, 187, 190, 191, 196, 212, 230, 279, 313], "q = (0, 1/2, 1/2)": [44, 44, 45, 47, 50, 51, 55, 60, 61, 64, 97, 110, 124, 141, 156, 174, 177, 178, 180, 182, 185, 185, 187, 187, 196, 199, 205, 231, 292, 294], "q = (1/2, 0, 1/2)": [45, 46, 52, 59, 67, 67, 73, 77, 85, 85, 130, 134, 141, 148, 163, 168, 171, 176, 179, 182, 183, 184, 185, 186, 189, 195, 196, 251, 280, 294], "q = (1/2, 1/2, 0)": [54, 56, 60, 61, 62, 63, 67, 75, 78, 80, 121, 126, 136, 153, 165, 174, 176, 178, 179, 183, 184, 186, 186, 187, 189, 196, 196, 259, 283, 291]}, "dispersion_cm-1": {"(ζ, 0, 0)": {"ζ = 0": [0, 0, 0, 44, 48, 55, 65, 68, 68, 76, 84, 106, 118, 147, 162, 169, 175, 176, 180, 181, 183, 183, 187, 195, 197, 197, 201, 250, 279, 301], "ζ = 1/2*": [52, 58, 59, 60, 60, 67, 67, 75, 77, 80, 122, 124, 135, 156, 163, 174, 177, 178, 179, 183, 184, 185, 186, 188, 188, 196, 196, 259, 283, 291], "ζ = 1": [25, 28, 37, 40, 53, 55, 58, 61, 68, 68, 83, 89, 136, 145, 162, 167, 175, 178, 181, 182, 185, 187, 187, 190, 191, 196, 212, 230, 279, 313]}, "(0, ζ, 0)": {"ζ = 0": [0, 0, 0, 44, 48, 55, 65, 68, 68, 76, 84, 106, 118, 148, 162, 169, 176, 177, 180, 181, 182, 187, 187, 189, 195, 197, 210, 229, 279, 313], "ζ = 1/2*": [14, 20, 33, 38, 51, 54, 55, 66, 68, 78, 85, 93, 128, 148, 162, 167, 177, 178, 181, 181, 182, 187, 187, 189, 195, 196, 211, 230, 279, 313], "ζ = 1": [25, 28, 37, 40, 53, 55, 58, 61, 68, 68, 83, 89, 136, 145, 162, 167, 175, 178, 181, 182, 185, 187, 187, 190, 191, 196, 212, 230, 279, 313]}, "(0, 0, ζ)": {"ζ = 0": [0, 0, 0, 44, 48, 55, 65, 68, 68, 76, 84, 106, 118, 147, 162, 169, 175, 176, 181, 182, 183, 187, 187, 192, 197, 197, 202, 229, 293, 301], "ζ = 1/2*": [44, 44, 47, 47, 49, 50, 53, 61, 62, 64, 98, 112, 119, 147, 151, 174, 177, 178, 180, 182, 184, 186, 187, 187, 196, 199, 205, 231, 292, 294], "ζ = 1": [25, 28, 37, 40, 53, 55, 58, 61, 68, 68, 83, 89, 136, 145, 162, 167, 175, 178, 181, 182, 185, 187, 187, 190, 191, 196, 212, 230, 279, 313]}}, "density_of_states": {"bin_width_cm-1": 20, "percent_of_modes": [0, 2, 15, 13, 6, 2, 6, 5, 13, 27, 1, 1, 2, 0, 6, 0]}, "mean_frequency_cm-1": 143, "mean_frequency_by_element_cm-1": {"Zn": 142, "Te": 120, "S": 247}, "debye_temperature_of_the_mean_frequency_K": 275, "widest_gap_cm-1": 20, "branch_groups": [{"branches": 27, "range_cm-1": [0, 212], "kinetic_energy_percent": {"Zn": 54, "Te": 44}}, {"branches": 1, "range_cm-1": [229, 259], "kinetic_energy_percent": {"S": 85, "Zn": 13}}, {"branches": 2, "range_cm-1": [279, 313], "kinetic_energy_percent": {"S": 82, "Zn": 18}}], "zero_point_energy_meV_per_atom": 26.7, "vibrational_free_energy_meV_per_atom": {"50 K": 26, "100 K": 20, "200 K": -3, "298 K": -38, "600 K": -188, "1000 K": -447}, "vibrational_entropy_J_per_K_mol_atoms": {"50 K": 5.9, "100 K": 15.2, "200 K": 29.3, "298 K": 38.5, "600 K": 55.5, "1000 K": 68.2}, "isochoric_heat_capacity_J_per_K_mol_atoms": {"50 K": 9.4, "100 K": 17.4, "200 K": 22.5, "298 K": 23.8, "600 K": 24.6, "1000 K": 24.8}, "isochoric_specific_heat_at_298_K_J_per_g_K": 0.273, "mean_on_site_force_constant_N_per_m": {"Zn": 92, "Te": 133, "S": 124}, "rms_displacement_along_one_axis_at_298_K_Å": {"Zn": 0.12, "Te": 0.103, "S": 0.1}, "rms_displacement_along_one_axis_at_0_K_Å": {"Zn": 0.049, "Te": 0.039, "S": 0.051}, "rms_displacement_by_axis_at_298_K_Å": {"Zn": {"a": 0.122, "b": 0.117, "c": 0.121}, "Te": {"a": 0.105, "b": 0.1, "c": 0.105}, "S": {"a": 0.1, "b": 0.099, "c": 0.102}}}, "ground_state": {"method": "r²SCAN+rVV10", "program": "dft", "energy_above_hull_meV_per_atom": 30, "magnetic_order": "none"}, "notes_on_the_results": {"notes": ["For the interpolation, each force constant, apart from the dipoles' part, which is summed by Ewald's method, is shared among its pair's periodic images, with weights that fall as the seventh power of their distance, and the shares are then adjusted to meet Born and Huang's conditions of rotational invariance and zero stress. That leaves the modes at the superlattice's own wavevectors as they were calculated.", "The zone's boundary is listed only where a wave doubles the cell. The softest mode there has 65% of its kinetic energy on Te and 35% on Zn, and moves the atoms mostly along a.", "The dispersion's lines are in the reciprocal axes of the conventional cell, and run from Γ up to the wave that doubles the primitive cell. A point with * is interpolated, which is least sure for the lowest branches, and can make a real mode imaginary, or an imaginary one real. At ζ = 0 the longitudinal modes have their shift for that direction. On a superlattice under 10 Å across, a low mode with * can be off by half or more, as one was in our test of HfVGe."]}, "run_times": {"this_property": ["r²SCAN+rVV10 single point (10 atoms, 120 k-points): 18 s on 4 vCPUs (AMD EPYC).", "r²SCAN+rVV10 single point, 81 runs: from 11 s (10 atoms, 120 k-points) to 56 s (20 atoms, 60 k-points) on 16 vCPUs, summing to 33 min.", "r²SCAN DFPT permittivity and Born charges with their ground state (10 atoms, 96 k-points, 432-point k-mesh for the density and further k-points of its own for the field's response): 1.8 min on 16 vCPUs (AMD EPYC).", "phonopy, phonon spectrum and thermal properties from given force constants (10 atoms): 3 s on 4 vCPUs (AMD EPYC).", "phonopy, phonon spectrum and thermal properties from given force constants (10 atoms): 19 s on 1 vCPU (Intel Xeon).", "phonopy, phonon density of states from given force constants (10 atoms): 7 s on 1 vCPU (Intel Xeon).", "phonopy, phonon dispersion from given force constants (10 atoms): 1 s on 1 vCPU (Intel Xeon).", "Together these used 9.3 vCPU-hours."]}}